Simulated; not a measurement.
{"formula": "CaAu2Ge2", "space_group": "I4/mmm", "property": "Bader charges", "method": {"name": "r²SCAN, with Bader's analysis of the density", "program": "our DFT code", "known_error": "In our tests on over 100 crystals, our DFT code's and VASP's mean charges of an element differed by 0.01 e in the median, and by about 0.3 e at most, in perchlorates, where our DFT code's match a calculation with all the electrons."}, "notes": ["A Bader charge is not an oxidation state: in a salt it's usually smaller, and in an alloy it also counts how the atoms share the space.", "Our own script averages the atoms' charges, and gives any maximum of the density on a bond between two like atoms of a non-metal or metalloid to those atoms.", "Electrons between the atoms, as in an electride, count as an atom's unless the density has a maximum there.", "The values leave out spin–orbit coupling."], "structure": {"cell": {"a": 4.451, "c": 10.326}, "sites": [["Ca", "2a", 0, 0, 0], ["Au", "4d", 0, 0.5, 0.25], ["Ge", "4e", 0, 0, 0.3822]], "relaxed_in": "r²SCAN", "starting_structure": "a calculated one from the Alexandria database"}, "values": {"mean_charges_e": {"Ca": 1.46, "Au": -0.69, "Ge": -0.04}, "mean_basin_volumes_Å3": {"Ca": 14.6, "Au": 24.2, "Ge": 19.7}}, "ground_state": {"method": "r²SCAN", "program": "our DFT code", "energy_above_hull_meV_per_atom": 39, "magnetic_order": "none"}, "notes_on_the_results": {"notes": ["The remaining notes are on the crystal's structure and ground state.", "The crystal's relaxation began in space group C2/m with 5 atoms in the primitive cell, and ended within 0.03 Å of the higher symmetry of space group I4/mmm."]}, "run_times": {"this_property": ["Our DFT code, r²SCAN single point with Bader charges (5 atoms, 864 k-points): 26 s on 4 vCPUs (AMD EPYC)."]}}